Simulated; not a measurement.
{"material": "Hf0.5Zr0.5O2 with Gd on 6.25% of the cation sites, Ti on 3.12% of the cation sites and compensating vacancies on 1.56% of the O sites, stress-free", "series": ["Hf0.5Zr0.5O2 with 2 X on cation sites, 1 Ti on cation sites and 1 anion vacancy, in a cell of 32 formula units, stress-free: the element X changes", "Hf0.5Zr0.5O2 with 2 Gd on cation sites, 1 X on cation sites and 1 anion vacancy, in a cell of 32 formula units, stress-free: the element X changes", "Fluorite oxides with 2 Gd on cation sites, 1 Ti on cation sites and 1 anion vacancy, in a cell of 32 formula units, stress-free: the host changes", "Hf0.5Zr0.5O2 with 2n Gd on cation sites, n Ti on cation sites and n anion vacancies, in a cell of 32 formula units, stress-free: the number n changes"], "method": "Plane-wave PAW DFT in our DFT code, with static nuclei, in a neutral periodic cell of 32 formula units, Zr15Hf14Gd2TiO63. Structures were searched with the learned potential PET-MAD, which also proposed the steps, and relaxed on r²SCAN+rVV10's forces at the k-point (¼, ¼, ¼). Values in r²SCAN, PBEsol and LDA are each relaxed again in that functional, on its own lattice, and HSE06's are single points on the r²SCAN+rVV10 structures. Energies, gaps and charges are taken on four k-points that include Γ, after a search for lower electronic states, which also tries spin in the main method, and in the others if the gap is narrow. A gap is between the last filled and the first empty level there, a defect's included. The smooth cutoff is centred at 570 eV, or 510 eV in HSE06. The cell's edges are free and its angles held, but for the monoclinic phase's own. The polar phase's long axis is a, its polar and spacer layers alternate along b, and its polar axis is c. Space groups are those of the pure oxides. Each phase was tested for a plateau by relaxing its atoms further, towards 0.001 eV/Å, and then its cell if they moved, and any fall of over 0.5 meV per formula unit was kept. The cations are in one fixed quasi-random arrangement. The 4f shell of Gd is held in the core. Coordinations are Hoppe's effective ones, with their weighted bond lengths. PET-MAD tried each compensating vacancy or guest anion on each site in turn, separately in each stress-free phase. The search for the tetragonal phase leans against forms in which Hf and Zr lose their eighth bond, and of two searches for a sevenfold phase, one that keeps it whole is preferred to one that half collapses. Two cells' levels are lined up by the mean electrostatic potential at their O atoms. There is no vibrational, surface or interface energy.", "known_errors": ["The checks against measurements give mean differences, for r²SCAN+rVV10 unless another method is named. Our marks were set beforehand. A value's is in brackets, and changes between compositions or stresses have to be within 50% of their size, with 80% going the right way.", "The polar phase's lattice constants, against measured ones of HfO2 with Ce, Y or Zr and of ZrO2: 0.6% off on 16 values (mark 1%). This met our marks.", "The HSE06 gap, against a film of Hf0.5Zr0.5O2: 6% too high on 1 value (mark 10%). This met our marks.", "The tetragonal phase's energy over the monoclinic's at 0 K, against the heats of that change in hot HfO2 and ZrO2: 28% too high on 2 values (mark 30%); the change is 98% off. This missed our marks.", "Whether the dopants with which one lab found a high remanent polarisation (Y, La, Sr, Ba, Nd, Sm and Er) favour polar over monoclinic HfO2, at 6.25%, more than those with a low one (Al, Ga, In, Mg, Co and Ni): 42 of 42 pairs go the right way. This met our marks. The order within either group wasn't tested.", "Which way HfO2's phases move with more Y, Sr, Ba, Mg or Ce, against experiment: 5 of 6 go the right way. This met our marks. The wrong one is Mg's.", "Other dopants weren't checked, nor the effects of vacancies or strain.", "VASP's r²SCAN+rVV10 differs by 6% on 23 energies (of 36 meV per formula unit on average).", "In undoped crystals, on 33 energies (of 47 meV per formula unit on average), the differences from the RPA are 6% for r²SCAN+rVV10, 33% for r²SCAN, 13% for PBEsol, 35% for LDA and 50% for HSE06.", "A doped cell's stress-free phases are searched twice, the second time harder. So a lower form may remain.", "Another quasi-random arrangement of the dopants changed 84 energies between phases by 24% on average, and 28 meV per formula unit at most."], "energy_over_the_polar_phase_meV_per_formula_unit": {"monoclinic (P2₁/c)": {"r²SCAN+rVV10": -31.4, "r²SCAN": -47.3, "PBEsol": -48.1, "LDA": -35.6, "HSE06": -58.1, "methods_agree_on_the_sign": "yes"}, "antipolar orthorhombic (Pbca)": {"r²SCAN+rVV10": -11.0, "r²SCAN": -6.8, "PBEsol": -6.4, "LDA": -7.0, "HSE06": -3.8, "methods_agree_on_the_sign": "yes"}, "tetragonal (P4₂/nmc)": {"r²SCAN+rVV10": 4.5, "r²SCAN": 10.1, "PBEsol": 4.3, "LDA": -10.1, "HSE06": 6.9, "methods_agree_on_the_sign": "no"}}, "lowest_of_these": {"r²SCAN+rVV10": "monoclinic", "r²SCAN": "monoclinic", "PBEsol": "monoclinic", "LDA": "monoclinic", "HSE06": "monoclinic"}, "r²SCAN+rVV10_over_the_polar_phase_in_two_other_quasi_random_arrangements_searched_once_meV_per_formula_unit": [{"monoclinic": -26.3, "antipolar": -13.5, "tetragonal": 5.4}, {"monoclinic": -28.7, "antipolar": -13.4, "tetragonal": 1.3}], "changes": {"from": "Hf0.5Zr0.5O2, stress-free", "the monoclinic (P2₁/c) phase's energy over the polar phase's, in meV per formula unit": {"r²SCAN+rVV10": 7.5, "r²SCAN": 8.4, "PBEsol": 8.3, "LDA": 8.6, "HSE06": 7.5, "methods_agree_on_the_sign": "yes"}, "the antipolar orthorhombic (Pbca) phase's energy over the polar phase's, in meV per formula unit": {"r²SCAN+rVV10": 5.8, "r²SCAN": 6.2, "PBEsol": 7.6, "LDA": 8.9, "HSE06": 6.7, "methods_agree_on_the_sign": "yes"}, "the tetragonal (P4₂/nmc) phase's energy over the polar phase's, in meV per formula unit": {"r²SCAN+rVV10": -49.4, "r²SCAN": -46.3, "PBEsol": -46.2, "LDA": -49.3, "HSE06": -47.3, "methods_agree_on_the_sign": "yes"}, "the polar phase's gap, in eV": {"r²SCAN+rVV10": -1.47, "r²SCAN": -1.49, "PBEsol": -1.3, "LDA": -1.29, "HSE06": -1.34, "methods_agree_on_the_sign": "yes"}, "the polar phase's last filled and first empty levels, in eV": {"HSE06": [0.03, -1.31]}}, "phases": {"polar orthorhombic (Pca2₁)": {"search": "PET-MAD relaxed 91 starts, of which 91 kept this phase, and r²SCAN+rVV10 refined 18.", "r²SCAN+rVV10": {"a_b_c_A": [5.252, 5.068, 5.094], "volume_per_cation_site_A3": 33.89, "by_element": {"Gd": {"coordination": 6.9, "bond_A": 2.304, "bader_charge_e": 2.21}, "Hf": {"coordination": 6.7, "bond_A": 2.129, "bader_charge_e": 2.73}, "Zr": {"coordination": 6.6, "bond_A": 2.144, "bader_charge_e": 2.69}, "Ti": {"coordination": 5.6, "bond_A": 1.987, "bader_charge_e": 2.32}, "O": {"coordination": 3.4, "bond_A": 2.136, "bader_charge_e": -1.35}}, "mean_anion_shifts_from_fluorite_A": {"tetragonal_along_a": 0.331, "polar_along_c": 0.262, "antipolar_along_c": 0.255}, "rms_shift_from_the_pure_phase_A": 0.13}, "r²SCAN": {"a_b_c_A": [5.268, 5.08, 5.108]}, "PBEsol": {"a_b_c_A": [5.243, 5.062, 5.086]}, "LDA": {"a_b_c_A": [5.196, 5.024, 5.044]}, "gap_eV": {"r²SCAN+rVV10": 3.11, "r²SCAN": 3.09, "PBEsol": 2.73, "LDA": 2.76, "HSE06": 4.38}, "lowest_sites_found": [{"what": "anion vacancy", "bonded_sites": ["Hf", "Ti", "Zr"], "nearest_dopant_A": 2.0}]}, "monoclinic (P2₁/c)": {"search": "PET-MAD relaxed 91 starts, of which 90 kept this phase, and r²SCAN+rVV10 refined 18.", "r²SCAN+rVV10": {"a_b_c_A": [5.285, 5.143, 5.216], "angles_deg": [90.0, 90.0, 99.1], "volume_per_cation_site_A3": 35.0, "by_element": {"Gd": {"coordination": 6.7, "bond_A": 2.287, "bader_charge_e": 2.2}, "Hf": {"coordination": 6.6, "bond_A": 2.126, "bader_charge_e": 2.72}, "Zr": {"coordination": 6.6, "bond_A": 2.139, "bader_charge_e": 2.68}, "Ti": {"coordination": 5.3, "bond_A": 1.966, "bader_charge_e": 2.31}, "O": {"coordination": 3.4, "bond_A": 2.133, "bader_charge_e": -1.35}}}, "r²SCAN": {"a_b_c_A": [5.319, 5.166, 5.216], "angles_deg": [90.0, 90.0, 99.3]}, "PBEsol": {"a_b_c_A": [5.291, 5.144, 5.203], "angles_deg": [90.0, 90.0, 99.5]}, "LDA": {"a_b_c_A": [5.236, 5.098, 5.169], "angles_deg": [90.0, 90.0, 99.4]}, "gap_eV": {"r²SCAN+rVV10": 3.11, "r²SCAN": 3.09, "PBEsol": 2.73, "LDA": 2.74, "HSE06": 4.35}, "last_filled_and_first_empty_levels'_shifts_from_the_polar_phase_eV": {"HSE06": [0.01, -0.02]}, "lowest_sites_found": [{"what": "anion vacancy", "bonded_sites": ["Hf", "Ti", "Zr"], "nearest_dopant_A": 2.1}]}, "antipolar orthorhombic (Pbca)": {"search": "PET-MAD relaxed 91 starts, of which 91 kept this phase, and r²SCAN+rVV10 refined 18.", "r²SCAN+rVV10": {"a_b_c_A": [5.254, 5.045, 5.073], "volume_per_cation_site_A3": 33.61, "by_element": {"Gd": {"coordination": 6.8, "bond_A": 2.298, "bader_charge_e": 2.21}, "Hf": {"coordination": 6.6, "bond_A": 2.128, "bader_charge_e": 2.72}, "Zr": {"coordination": 6.7, "bond_A": 2.145, "bader_charge_e": 2.69}, "Ti": {"coordination": 5.5, "bond_A": 1.966, "bader_charge_e": 2.35}, "O": {"coordination": 3.3, "bond_A": 2.134, "bader_charge_e": -1.35}}}, "r²SCAN": {"a_b_c_A": [5.264, 5.059, 5.09]}, "PBEsol": {"a_b_c_A": [5.246, 5.039, 5.066]}, "LDA": {"a_b_c_A": [5.205, 4.999, 5.022]}, "gap_eV": {"r²SCAN+rVV10": 3.63, "r²SCAN": 3.63, "PBEsol": 3.23, "LDA": 3.23, "HSE06": 4.88}, "last_filled_and_first_empty_levels'_shifts_from_the_polar_phase_eV": {"HSE06": [-0.14, 0.36]}, "lowest_sites_found": [{"what": "anion vacancy", "bonded_sites": ["Hf", "Hf", "Ti", "Zr"], "nearest_dopant_A": 2.2}]}, "tetragonal (P4₂/nmc)": {"search": "PET-MAD relaxed 91 starts, of which 90 kept this phase, and r²SCAN+rVV10 refined 18.", "r²SCAN+rVV10": {"a_b_c_A": [5.088, 5.167, 5.087], "volume_per_cation_site_A3": 33.43, "by_element": {"Gd": {"coordination": 7.9, "bond_A": 2.344, "bader_charge_e": 2.22}, "Hf": {"coordination": 6.9, "bond_A": 2.148, "bader_charge_e": 2.74}, "Zr": {"coordination": 6.5, "bond_A": 2.147, "bader_charge_e": 2.69}, "Ti": {"coordination": 4.2, "bond_A": 1.882, "bader_charge_e": 2.32}, "O": {"coordination": 3.3, "bond_A": 2.145, "bader_charge_e": -1.36}}, "rms_shift_from_the_pure_phase_A": 0.16, "share_of_Hf_and_Zr_with_eight_bonds_of_those_that_vacancies_allow": 0.99}, "r²SCAN": {"a_b_c_A": [5.099, 5.192, 5.098]}, "PBEsol": {"a_b_c_A": [5.081, 5.15, 5.08]}, "LDA": {"a_b_c_A": [5.039, 5.092, 5.039]}, "gap_eV": {"r²SCAN+rVV10": 4.01, "r²SCAN": 4.03, "PBEsol": 3.61, "LDA": 3.56, "HSE06": 5.3}, "last_filled_and_first_empty_levels'_shifts_from_the_polar_phase_eV": {"HSE06": [-0.11, 0.8]}, "lowest_sites_found": [{"what": "anion vacancy", "bonded_sites": ["Hf", "Hf", "Hf", "Ti"], "nearest_dopant_A": 2.4}]}, "non-polar orthorhombic (Pbcn)": {"search": "PET-MAD relaxed 123 starts, of which 113 kept this phase, and r²SCAN+rVV10 refined 18.", "not_found": "In r²SCAN+rVV10 it relaxed to a structure nearer to the polar phase. It ended 0.11 Å rms from the pure polar phase, with 0 atoms over 0.7 Å from its sites, and 8% of the way to the antipolar phase. That end lies at +4.4 meV per formula unit from the polar phase."}}, "r²SCAN+rVV10_structure_of_the_polar_phase": {"cell_A": [[10.503, 0.0, 0.0], [0.0, 10.136, 0.0], [0.0, 0.0, 10.187]], "fractional_positions": {"Gd": "0.0114 0.0043 0.0004; 0.5038 0.4996 0.5000", "Hf": "0.0171 0.0098 0.4979; 0.9843 0.2418 0.7467; 0.0144 0.5082 0.5023; 0.9787 0.7456 0.2507; 0.2663 0.2439 0.4922; 0.2654 0.7481 0.5059; 0.5028 0.2319 0.2549; 0.4871 0.2386 0.7521; 0.5142 0.5066 0.9991; 0.4821 0.7386 0.2496; 0.7350 0.0095 0.7510; 0.7691 0.2446 0.0017; 0.7701 0.2400 0.5011; 0.7660 0.7355 0.9957", "Zr": "0.9897 0.2471 0.2499; 0.0187 0.5077 0.0009; 0.9821 0.7412 0.7489; 0.2369 0.0100 0.2512; 0.2335 0.0096 0.7430; 0.2600 0.2345 0.9840; 0.2361 0.5100 0.7471; 0.2672 0.7407 0.9991; 0.5188 0.0058 0.0031; 0.5157 0.0034 0.5027; 0.4878 0.7417 0.7514; 0.7408 0.0066 0.2520; 0.7312 0.5099 0.2491; 0.7341 0.5069 0.7499; 0.7628 0.7396 0.5008", "Ti": "0.2167 0.5389 0.2654", "O": "0.1435 0.1521 0.1278; 0.1210 0.1484 0.3748; 0.1322 0.1477 0.6199; 0.1227 0.1498 0.8655; 0.1002 0.4110 0.1807; 0.1803 0.4203 0.4249; 0.0695 0.4093 0.6769; 0.1856 0.4086 0.9258; 0.1312 0.6518 0.1335; 0.1119 0.6488 0.3755; 0.1325 0.6455 0.6239; 0.1169 0.6403 0.8770; 0.0712 0.9107 0.1985; 0.1870 0.9158 0.4359; 0.0662 0.9101 0.6762; 0.1913 0.9024 0.9189; 0.3871 0.1346 0.1247; 0.3730 0.0993 0.3752; 0.3842 0.1148 0.6214; 0.3682 0.1008 0.8723; 0.4060 0.3421 0.3839; 0.3267 0.3508 0.6600; 0.4274 0.3409 0.9272; 0.3741 0.5918 0.1319; 0.3496 0.6189 0.3702; 0.3765 0.6174 0.6317; 0.3688 0.6056 0.8777; 0.3229 0.8465 0.1736; 0.4367 0.8363 0.4299; 0.3236 0.8491 0.6749; 0.4391 0.8367 0.9341; 0.6432 0.1409 0.1269; 0.6212 0.1396 0.3798; 0.6366 0.1455 0.6276; 0.6145 0.1442 0.8789; 0.5628 0.4020 0.1713; 0.6821 0.3944 0.4147; 0.5726 0.4029 0.6916; 0.6830 0.4094 0.9340; 0.6273 0.6435 0.1234; 0.6178 0.6478 0.3704; 0.6350 0.6462 0.6296; 0.6182 0.6424 0.8769; 0.5664 0.9117 0.1854; 0.6862 0.9106 0.4330; 0.5669 0.9132 0.6838; 0.6851 0.9097 0.9309; 0.8828 0.1179 0.1336; 0.8717 0.1080 0.3776; 0.8859 0.1038 0.6253; 0.8596 0.1161 0.8703; 0.8307 0.3538 0.1730; 0.9353 0.3418 0.4290; 0.8219 0.3420 0.6739; 0.9391 0.3392 0.9293; 0.8835 0.6090 0.1243; 0.8659 0.6045 0.3748; 0.8832 0.6059 0.6245; 0.8670 0.5964 0.8753; 0.8193 0.8435 0.1714; 0.9322 0.8416 0.4287; 0.8159 0.8418 0.6800; 0.9275 0.8250 0.9232"}}, "run_times": ["one phase's search with PET-MAD, and its r²SCAN+rVV10 relaxations in our DFT code, 20 runs (95 atoms): 533 to 5,325 s each on 8 vCPUs (AMD EPYC, Intel Xeon).", "tighter r²SCAN+rVV10 relaxations of the phases in our DFT code, 12 runs (95 atoms): 62 to 256 s each on 8 vCPUs (AMD EPYC, Intel Xeon).", "r²SCAN+rVV10 single points in our DFT code, with a search for lower electronic states and Bader charges (95 atoms): 2,848 s on 8 vCPUs (Intel Xeon).", "the phases, bands and saddle relaxed again in r²SCAN, in our DFT code, with steps from PET-MAD (95 atoms): 2,101 s on 8 vCPUs (AMD EPYC).", "tighter r²SCAN relaxations of the phases in our DFT code (95 atoms): 226 s on 8 vCPUs (Intel Xeon).", "r²SCAN single points in our DFT code, with a search for lower electronic states (95 atoms): 796 s on 8 vCPUs (AMD EPYC).", "the phases, bands and saddle relaxed again in PBEsol, in our DFT code, with steps from PET-MAD (95 atoms): 1,425 s on 8 vCPUs (Intel Xeon).", "tighter PBEsol relaxations of the phases in our DFT code (95 atoms): 177 s on 8 vCPUs (Intel Xeon).", "PBEsol single points in our DFT code, with a search for lower electronic states (95 atoms): 935 s on 8 vCPUs (AMD EPYC).", "the phases, bands and saddle relaxed again in LDA, in our DFT code, with steps from PET-MAD (95 atoms): 1,369 s on 8 vCPUs (AMD EPYC).", "tighter LDA relaxations of the phases in our DFT code (95 atoms): 212 s on 8 vCPUs (Intel Xeon).", "LDA single points in our DFT code, with a search for lower electronic states (95 atoms): 495 s on 8 vCPUs (Intel Xeon).", "HSE06 single points in our DFT code, with a search for lower electronic states (95 atoms): 6,991 s on 16 vCPUs (Intel Xeon).", "r²SCAN+rVV10 single points in our DFT code, with a search for lower electronic states, 2 runs (95 atoms): 213 to 225 s each on 8 vCPUs (Intel Xeon)."]}